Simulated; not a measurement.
{"formula": "Ga4SnSb2Se", "space_group": "I-42m", "property": "point defect", "of": {"defect": "Sb on Se's site"}, "method": {"name": "r²SCAN+rVV10 supercell at one k-point, searched from several starting structures in PBEsol, corrected for its size, and set against HSE06's band edges", "program": "VASP 6.6.1, with our DFT code for the band edges and the permittivity, and pydefect 0.10.1 for the correction", "known_error": "This sort of defect wasn't checked systematically, but donors' levels deeper than 0.1 eV were 0.4 eV from measured ones on average, and anion vacancies' 0.6 eV; formation energies were 0.5 eV off for Schottky and Frenkel pairs, nearly all in halides, and a like calculation of neutral oxygen vacancies was 0.8 eV off."}, "notes": ["Charges from +1 to −1 were calculated, in a supercell of 48 atoms whose images lie 11.3 Å apart. There, at one mean-value k-point, away from Γ, VASP relaxed eight defect structures with PBEsol, and then, with r²SCAN+rVV10, the best at each charge that the defect held. A relaxation stops, often at its first step in the second functional, once it is predicted to gain under 4 meV more in the first or 8 meV in the second, and that gain is counted. One that runs out of steps may have up to 50 meV left. The size correction (after Kumagai and Oba) uses a static permittivity of 16.0 to 17.5 by axis, from our DFT code's perturbation theory with r²SCAN. That functional gives this crystal a direct gap of only 0.35 eV, so the permittivity is a rough one, from a coarse k-mesh that avoids the points of high symmetry.", "Only the nearest neighbours are listed, so longer bonds may be left out.", "The remaining notes are on the crystal's structure and ground state.", "The ground state's two gaps alone don't show whether spin–orbit coupling has inverted the bands.", "With spin–orbit coupling a gap in r²SCAN+rVV10 is usually too narrow, unless the bands are inverted, so it needn't be nearer the real one than the gap without."], "caution": "Some of these results are doubtful; see the notes after them.", "structure": {"cell": {"a": 6.032, "c": 12.081}, "sites": [["Ga", "8i", 0.2473, 0.2473, 0.3778], ["Sn", "2a", 0, 0, 0], ["Sb", "4d", 0, 0.5, 0.25], ["Se", "2b", 0, 0, 0.5]], "relaxed_in": "r²SCAN+rVV10", "starting_structure": "a calculated one from the Alexandria database"}, "values": {"host_band_gap_eV": 0.67, "stable_charges": [0, -1], "transition_levels": [{"charges": "0/-1", "above_valence_band_eV": 0.02, "below_conduction_band_eV": 0.65, "kind": "shallow acceptor"}], "formation_energy_with_fermi_level_at_valence_band_top_eV": {"0": 0.23, "-1": 0.25}, "formation_energy_with_fermi_level_in_mid_gap_eV": -0.09, "growth_for_these_energies": {"favours_the_defect": "most", "chemical_potentials_from_elements_at_0_K_eV": {"Sb": -0.41, "Se": -1.35}, "in_equilibrium_with": ["the phases into which the crystal would decompose, in its place", "solid GaSb from the Materials Project", "solid GaSe from the Materials Project"]}}, "ground_state": {"method": "r²SCAN+rVV10", "program": "our DFT code", "energy_above_hull_meV_per_atom": 47, "magnetic_order": "none"}, "notes_on_the_results": {"notes": ["Aligned by the mean electrostatic potential, HSE06's valence-band top lies 0.12 eV below r²SCAN+rVV10's, and its conduction-band bottom 0.22 eV above r²SCAN+rVV10's, whose gap is 0.34 eV with the supercell's settings. These values leave out spin–orbit coupling, which narrows the ground state's gap by 0.12 eV. Unless it is said below, a deep level stays put while those edges move, so its depth changes by that edge's shift.", "The level (0/−1) is shallow: no deeper state of its hole was found by a search that began in PBEsol, and a hydrogen-like model with a calculated band mass of 0.38 free-electron masses binds it by roughly 0.019 eV.", "At a charge of −1, it has 4 Ga at 2.62 Å, where Se had 4 Ga at 2.57 Å.", "These energies put the crystal 47 meV per atom above its competing phases of other formulas, so it is taken as level with them, which narrows the chemical potentials' range or fixes them.", "With the Fermi level at the valence-band top, the formation energy is 0.57 eV at a charge of +1. By these runs that charge is never stable, and in a larger cell the defect may not keep it.", "With the Fermi level less than 0.42 eV below the conduction-band bottom its energy is below zero, so it would form until it had pushed the Fermi level back.", "The remaining notes are on the crystal's structure and ground state.", "In r²SCAN+rVV10, a gap as narrow as this crystal's is often half the real one, or less."]}, "run_times": {"this_property": ["Our DFT code, r²SCAN single point, 2 runs (8 atoms): 7 s (75 k-points) and 12 s (200 k-points) on 4 vCPUs (AMD EPYC).", "Our DFT code, r²SCAN single point with band energies, 4 runs (8 atoms, 5×5×5 k-mesh): from 6 s (bands at 4 k-points) to 19 s (bands at 70 k-points) on 4 vCPUs, summing to 44 s.", "Our DFT code, HSE06 single point with band energies (8 atoms, 75 k-points, bands at 2 k-points): 41 s on 16 vCPUs (AMD EPYC).", "Our DFT code, r²SCAN DFPT permittivity and Born charges with their ground state (8 atoms, 75 k-points): 9.6 min on 4 vCPUs (AMD EPYC 9R45).", "Our DFT code, r²SCAN DFPT Γ-point phonons with their ground state (8 atoms, 75 k-points): 12 min on 16 vCPUs (AMD EPYC).", "pydefect, finite-size charge corrections, 8 runs: 2 to 3 s each on 4 vCPUs, summing to 17 s.", "Its runs, timed or not, include those on the perfect crystal, and any on an element, but not those behind its hull of competing phases."]}}